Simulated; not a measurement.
{"formula": "La3Al5S12", "space_group": "Ia-3d", "property": "spin–orbit splittings at the band edges", "method": {"name": "r²SCAN with spin–orbit coupling", "program": "dft", "known_error": "In our tests on 11 semiconductors with no atom heavier than tellurium, r²SCAN's split-off energies were typically 5% under the measured ones (in Carrier and Wei, arXiv:cond-mat/0403409), while its gaps are usually too narrow, and its spin splittings have had only one test against measurement (Sakano et al., arXiv:1205.3005)."}, "notes": ["The bands, and so the gap, were made self-consistent with spin–orbit coupling, with no atom moved.", "The crystal has an inversion, which with time reversal keeps every level twofold, so no band's spins are split.", "The remaining notes are on the crystal's structure and ground state.", "The gap in r²SCAN is typically 20 to 30% too narrow, by our tests."], "structure": {"cell": {"a": 15.182}, "sites": [["La", "24c", 0.125, 0, 0.25], ["Al", "16a", 0, 0, 0], ["Al", "24d", 0.375, 0, 0.25], ["S", "96h", 0.0315, 0.0538, 0.6475]], "relaxed_in": "r²SCAN", "starting_structure": "a calculated one from the Open Quantum Materials Database"}, "values": {"r²SCAN_gap_without_the_coupling_eV": 2.44, "r²SCAN_gap_with_the_coupling_eV": 2.41, "valence_top_at": "Γ", "conduction_bottom_at": "Γ", "valence_spin_splitting_meV": 0, "valence_spin_splitting_coefficient_α_eV_Å": 0, "conduction_spin_splitting_meV": 0, "conduction_spin_splitting_coefficient_α_eV_Å": 0}, "ground_state": {"method": "r²SCAN", "program": "dft", "energy_above_hull_meV_per_atom": 0, "magnetic_order": "none"}, "notes_on_the_results": {"notes": ["Without the coupling, the valence edge at Γ is a threefold level. With it, the second pair of levels there lies under 1 meV lower than the first, and the third 77 meV lower. The closest fit to one threefold level has a split-off energy of 77 meV. That doesn't count as a value, since without the coupling another level lies only 265 meV beyond it, and may be among those pairs.", "Without the coupling, the conduction edge isn't a threefold level that lies clear of the other bands, so it gets no split-off energy."]}, "run_times": {"this_property": ["r²SCAN+SOC single point with band energies (80 atoms, 2×2×2 k-mesh, with a search for the band edges over many further k-points): 2.1 min on 16 vCPUs (Intel Xeon)."]}}